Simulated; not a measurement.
{"formula": "TiPd4Pt", "space_group": "C2/m", "property": "orbital make-up of the electronic states", "method": {"name": "r²SCAN, with Löwdin's projections of the states", "program": "our DFT code", "known_error": "In our tests on 61 crystals, our DFT code and VASP agreed within 0.05 eV on a centre and 1 point on a share nine times in ten, but another choice of orbitals often changes a share by 10 to 60% of itself, and typically moves a centre by 0.1 eV, or by 0.3 for an early metal's d and 0.7 for a metal's p."}, "notes": ["Our DFT code projects the states on free atoms' orbitals, made orthogonal by Löwdin's method, and our own script averages over energy, so counts and shares are approximate.", "A shell's centre is the mean energy of the middle 80% of its filled states, over all its element's atoms, and its marks are the means around their 10% and 90% points. Its count includes its share of the bonds, so a formally empty shell has one too.", "Energies are from the Fermi level, and states are counted down to −12 eV, or −17 for Ti 3d. A shell may have gaps between its marks, so its centre is a mean and needn't be a level. Weight in a distant band can pull a mark far out, and the centre too.", "Densities of states are of both spins, and are converged to about 5%, except beside narrow peaks and in dips. Those at the Fermi level are averaged over about 0.1 eV, so beside a steep edge they take in its tail.", "The rest of the states lies in shells that aren't named, such as most elements' outer s, or in no orbital, as between the atoms. Most metals' empty p shells aren't projected on, so their neighbours' counts and shares take in part of that weight.", "These states are calculated without spin–orbit coupling, which would split Pt 5d."], "caution": "The crystal's structure or ground state is in some doubt; see the notes after the results.", "structure": {"cell": {"a": 4.793, "b": 8.329, "c": 4.752, "beta": 109.53}, "sites": [["Ti", "2a", 0, 0, 0], ["Pd", "4g", 0, 0.3347, 0], ["Pd", "4h", 0, 0.1648, 0.5], ["Pt", "2d", 0, 0.5, 0.5]], "relaxed_in": "r²SCAN", "starting_structure": "a calculated one from the Alexandria database"}, "values": {"filled_shells": {"Ti 3d": {"electrons_per_atom": 2.6, "centre_eV": -2.68, "lower_mark_eV": -5.2, "upper_mark_eV": -0.5}, "Pd 4d": {"electrons_per_atom": 9.3, "centre_eV": -3.13, "lower_mark_eV": -5.2, "upper_mark_eV": -1.1}, "Pt 5d": {"electrons_per_atom": 9.0, "centre_eV": -3.41, "lower_mark_eV": -5.4, "upper_mark_eV": -0.9}}, "states_at_the_fermi_level_per_eV_per_atom": 0.61, "mean_states_per_eV_per_atom_in_ranges_from_the_fermi_level": {"−1.5 to 0 eV": 1.02, "−0.3 to 0 eV": 0.63, "0 to 0.3 eV": 0.64, "0 to 1.5 eV": 0.87}, "shares_at_the_fermi_level_percent": {"Pd 4d": 38, "Ti 3d": 28, "Pt 5d": 16, "the rest": 18}, "states_at_the_fermi_level_per_eV_per_atom_of_its_element": {"Ti 3d": 1.02, "Pd 4d": 0.35, "Pt 5d": 0.59}}, "ground_state": {"method": "r²SCAN", "program": "our DFT code", "energy_above_hull_meV_per_atom": 66, "magnetic_order": "none"}, "notes_on_the_results": {"notes": ["Within 1.5 eV of the Fermi level the density of states, per eV and atom and averaged over about 0.1 eV, is highest (1.53) at the upper end of that range. Within 1.5 eV of the Fermi level it is lowest (0.51) at +0.95 eV.", "The remaining notes are on the crystal's structure and ground state.", "Another structure of this formula, one built by analogy with a form of ScPd₄Pt, in space group Cmmm, lies 64 meV per atom below the crystal."]}, "run_times": {"this_property": ["Our DFT code, r²SCAN single point with density of states (6 atoms, 648 k-points, 4,335-point k-mesh for the density of states): 47 s on 16 vCPUs (Intel Xeon)."]}}